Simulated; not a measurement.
{"fragment": "MoOI2", "formula": "MoOI2", "covered_by": "O*, 12 in the cell, or 10.7 a nm²", "face": "Mo(110)", "about": "Part of a network of reactions for the thermal atomic layer deposition of Mo on itself. The slab was cut from the crystal at rev-vdW-DF2's lattice (a = 3.149 Å), and is 6.7 Å thick, with its lowest 50% of atoms held. In rev-vdW-DF2's tests of this slab with Cl, CO and an adatom, a finer k-mesh than the energies' moved an energy of adsorption by up to 0.03 eV (1.5%), a wider cell (where the site was the same) by 0.02 eV (0.8%), and more held layers by 0.02 eV (0.9%), where the percentages are of those energies' mean size. ", "method": "Plane-wave PAW DFT in our DFT code. rev-vdW-DF2 made the structures and vibrations, from starts that learned potentials proposed, and r²SCAN+rVV10, optB88-vdW and RPBE are single points on those structures. optB88-vdW is close kin to rev-vdW-DF2, so their agreement shows little. RPBE has no dispersion, so it binds large fragments too weakly, to the slab and to each other. A star marks what is adsorbed. Energies are electronic, with no zero-point energy unless they say so. PET-MAD ran with D3 dispersion. The slab is Mo64, with its lowest 32 atoms held, in a cell of 1.12 nm² by 25 Å, with a dipole correction. Its k-mesh is 2×2 shifted for structures and 3×3 for energies, which are extrapolated from a Gaussian smearing of 0.2 eV. Each energy had a search for lower electronic states. rev-vdW-DF2's also tested for a magnet, and the other methods have spin only where it found one. In a bond or a structure the slab's atoms are marked (s) and the layer's (l), and z is from the slab's highest atom under the layer alone. Atoms count as bonded within 1.22 times the sum of their covalent radii plus 0.1 Å, and hollows of different stacking aren't told apart. Wavenumbers are with the slab held still, so by the reduced mass the stretch of a bond to one of its atoms is too low, by up to about half where that atom is much the lighter. The layer is held still too, so the stretch of a heavy atom's bond to one of its light atoms can be several times too low. The layer's copies are spectators, and whatever the equation names is added to them. Every structure has that same count, which stay whole on the slab but are arranged anew, and its energy is taken against the layer alone, as its own search arranged it, which needn't be the lowest way. What is added can squeeze the spectators into the rest of a small cell, which can cost more than on a wide face at this coverage. Only a metal atom that is added, bare or in a complex, may bond to spectators, and not if one of its ligands is their like. Any other bond to one counts as another species, and so as another step. Whether such a layer would form, or last at a process's temperature, isn't tested here.", "the_layer_alone_in_rev-vdW-DF2": {"copies_by_their_bonds": {"O to 3 Mo": 11, "O to 4 Mo": 1}}, "known_errors": ["Against 9 binding energies of H, O and small molecules on Ru, Rh and Ir, derived from measurements, the mean absolute error was 0.33 eV (29% of the mean size) in rev-vdW-DF2, 0.49 (43%) in r²SCAN+rVV10, 0.33 (29%) in optB88-vdW and 0.29 (25%) in RPBE. In rev-vdW-DF2, all of them were too strong. RPBE's error is mostly that of NH₃ and two alkanes, which it binds too weakly or not at all. In rev-vdW-DF2, 7 differences between them of over 0.2 eV (0.61 on average) were 25% off, and 100% had the right sign. So rev-vdW-DF2 missed our pass mark (0.2 eV and 25%, with differences under 50% off and 85% right in sign). Trends between faces are barely tested. No measured case had a halogen, a precursor or a large ligand, or was on Mo or a compound.", "In all 26 whole reactions that were checked against tabulated enthalpies (of metal halides, carbonyls and RuO₄), all four methods put the way from the gaseous precursor to the film too far uphill, by a mean 1.6 to 1.9 eV a molecule (47% to 57% of the mean size). Their spread doesn't show this error, and how it's shared among the steps is unknown.", "That check is of clean faces. Among spectators only two values were checked, water's binding among O on Ru and CO's barrier to burning among O on Rh (with 0.44 of a layer, against the measured 0.5), and the mean absolute error was 0.18 eV (20% of the mean size) in rev-vdW-DF2, 0.33 (37%) in r²SCAN+rVV10, 0.18 (21%) in optB88-vdW and 0.27 (30%) in RPBE. These are too few for a pass.", "A lower arrangement may exist. A fragment that is no step's reactant has seldom had such a start.", "Of 161 random states and tops on covered faces, a search twice as long from another seed found one lower by over 0.1 eV for 29 (18%), by 1.12 eV at most, and only a higher one for 25. It found one for 1 of the 2 that had none.", "In 14 random cases with no spin in the narrower cells, VASP's r²SCAN+rVV10 gave the saddles' heights over their two ends within 0.008 eV of this program's on average (1.0% of their mean size), and 0.04 eV at worst."], "search": "The learned potential PET-MAD relaxed 56 starts, and then 32 changes to the lowest. Some were set aside, as it bonded to a spectator (41 starts); two spectators came within bonding distance (1 start). Another learned potential relaxed the lowest again. DFT relaxed 5 of the proposed structures.", "reaction": "MoOI2(g) → MoOI2*", "its_energy_eV": {"covered": {"rev-vdW-DF2": -3.92, "r²SCAN+rVV10": -4.08, "optB88-vdW": -3.79, "RPBE": -1.6, "range": "2.48 eV, 74% of their mean size (0.29 eV without RPBE)", "signs": "agree"}, "clean": {"rev-vdW-DF2": -6.25, "r²SCAN+rVV10": -6.53, "optB88-vdW": -6.12, "RPBE": -4.19}}, "rise_from_the_clean_face_eV": {"rev-vdW-DF2": 2.32, "r²SCAN+rVV10": 2.45, "optB88-vdW": 2.33, "RPBE": 2.58, "range": "0.26 eV, 11% of their mean size (0.13 eV without RPBE)", "signs": "agree"}, "in_rev-vdW-DF2": {"bonded": "Mo to 4 Mo; I to 2 Mo; I to 1 Mo; O to 3 Mo", "bonded_on_the_clean_face": "Mo to 4 Mo; I to 3 Mo (×2); O to 3 Mo", "bonds_to_the_slab_Å": {"Mo1–Mo(s)": [2.59, 2.64, 2.82, 3.01], "I2–Mo(s)": [3.19, 3.37], "I3–Mo(s)": [2.96], "O4–Mo(s)": [2.08, 2.13, 2.43]}, "own_bonds_Å": {"Mo1–I2": 2.66, "Mo1–I3": 2.68, "Mo1–O4": 1.97}, "bader_charge_e": -0.64, "bader_charges_e": {"Mo1": 0.8, "I2": -0.19, "I3": -0.22, "O4": -1.03}, "work_function_eV": {"the_layer_alone": 5.94, "with_it": 5.38}, "wavenumbers_cm-1": "40 45 60 63 77 100 147 186 233 379 385 539", "to_the_nearest_spectators_Å": ["O4–O(l) 3.02", "I2–O(l) 3.09", "I3–O(l) 3.21"], "structure_Å": "Mo1 0.00 0.00 1.90; I2 2.38 0.72 2.84; I3 -2.49 0.58 2.72; O4 0.36 -1.84 1.29; Mo(s) -1.59 1.36 0.01; Mo(s) -0.97 -1.26 -0.20; Mo(s) 1.08 1.39 0.00; Mo(s) 1.78 -1.24 -0.18; Mo(s) 3.80 1.44 -0.14; Mo(s) 0.06 -3.81 -0.10; O(l) 1.36 -4.68 1.12; O(l) 1.44 3.08 1.09; O(l) -1.25 3.06 1.10"}, "doubts": ["Some of these results are doubtful; see the notes after them."], "notes_on_the_results": {"doubts": ["In rev-vdW-DF2 1 of 5 starts of MoOI2* didn't stay as they were. The lowest of those bonded to a spectator, or changed or pushed off one, 0.11 eV above the given state.", "In rev-vdW-DF2 3 of 5 starts of MoOI2* on the clean face didn't stay as they were. The lowest of those became MoOI* + I*, 0.50 eV below the given state, which may be short-lived."]}, "run_times": ["a search for a fragment's layers with the learned potential PET-MAD (89 atoms): 1,288 s on 16 vCPUs (AMD EPYC).", "anneals by molecular dynamics, and relaxations with a learned potential, and not DFT (76 atoms): 125 s on one shared H100.", "relaxations with a learned potential, and not DFT, 2 runs (76 to 80 atoms): 2 to 3 s each on one shared H100.", "rev-vdW-DF2 relaxation of a slab in our DFT code, 10 runs (76 to 80 atoms): 40 to 391 s each on 16 vCPUs (AMD EPYC, Intel Xeon).", "rev-vdW-DF2 single point on a slab in our DFT code, with a search for lower electronic states, 4 runs (76 to 80 atoms): 20 to 1,379 s each on 16 vCPUs (AMD EPYC, Intel Xeon).", "a search for a fragment's poses with the learned potential PET-MAD (68 atoms): 349 s on 16 vCPUs (AMD EPYC).", "a search for a fragment's poses among spectators with the learned potential PET-MAD (80 atoms): 308 s on 16 vCPUs (AMD EPYC).", "r²SCAN+rVV10 single point on a slab in our DFT code, with a search for lower electronic states, 2 runs (76 to 80 atoms): 150 to 693 s each on 16 vCPUs (AMD EPYC, Intel Xeon).", "optB88-vdW single point on a slab in our DFT code, with a search for lower electronic states, 2 runs (76 to 80 atoms): 67 to 68 s each on 16 vCPUs (AMD EPYC).", "RPBE single point on a slab in our DFT code, with a search for lower electronic states, 2 runs (76 to 80 atoms): 35 to 73 s each on 16 vCPUs (AMD EPYC).", "rev-vdW-DF2 force constants of an adsorbate by finite differences in our DFT code (80 atoms): 333 s on 16 vCPUs (AMD EPYC)."]}